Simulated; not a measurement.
{"formula": "MnMoO4", "space_group": "C2/m", "property": "relaxed structure and ground state", "method": {"name": "r²SCAN", "program": "VASP 6.6.1", "in_general": "The crystal is relaxed with density functional theory in VASP, a plane-wave PAW code, using r²SCAN, a meta-GGA functional, with spin. DFT starts from a learned potential's guess (PET-MAD or PET-OMat) where that lies near the starting structure, and from the starting structure too where the guess goes far. A few collinear magnetic orders are tried wherever a moment survives, and the relaxation keeps the starting symmetry unless such an order lowers it. All this is at 0 K, for perfectly ordered crystals, without zero-point energy, spin–orbit coupling, a Hubbard U or long-range dispersion forces. VASP gives the energies, forces and stresses, and our own optimiser moves the atoms and the cell, with the stress corrected for the finite cutoff."}, "structure": {"cell": {"a": 10.479, "b": 9.472, "c": 7.146, "beta": 106.75}, "sites": [["Mn", "4g", 0, 0.1837, 0], ["Mn", "4i", 0.206, 0, 0.363], ["Mo", "4h", 0, 0.2496, 0.5], ["Mo", "4i", 0.2693, 0, 0.9057], ["O", "4i", 0.1419, 0, 0.0375], ["O", "4i", 0.1989, 0, 0.6498], ["O", "8j", 0.0419, 0.1527, 0.3076], ["O", "8j", 0.1358, 0.3468, 0.029], ["O", "8j", 0.1393, 0.3541, 0.6076]], "relaxed_in": "r²SCAN", "starting_structure": "a measured one from the Crystallography Open Database", "before_relaxation": {"space_group": "C2/m", "cell": {"a": 10.469, "b": 9.516, "c": 7.143, "beta": 106.28}, "sites": [["Mn", "4g", 0, 0.183, 0], ["Mn", "4i", 0.2047, 0, 0.3613], ["Mo", "4h", 0, 0.2516, 0.5], ["Mo", "4i", 0.2707, 0, 0.905], ["O", "4i", 0.1413, 0, 0.0365], ["O", "4i", 0.2029, 0, 0.6534], ["O", "8j", 0.0416, 0.1545, 0.3096], ["O", "8j", 0.1355, 0.3496, 0.0302], ["O", "8j", 0.1369, 0.3548, 0.6083]]}}, "values": {"volume_Å3_per_atom": 14.15, "density_g_per_cm3": 4.2, "formation_energy_eV_per_atom": -2.147, "cohesive_energy_eV_per_atom": 5.49, "band_gap_eV": 2.02, "least_direct_gap_eV": 2.02, "magnetic_order": "antiferromagnetic", "net_spin_moment_μB_per_formula_unit": 0.0, "largest_atomic_spin_moment_μB": 4.08}, "measured": ["Measured at an unlisted temperature: a = 10.469 Å, b = 9.516 Å, c = 7.143 Å and β = 106.28° (Abrahams and Reddy, Journal of Chemical Physics 43, 2533, 1965; COD 1527061). The relaxed volume is 0.6% smaller. In the measured cell, the relaxed fractional coordinates put every atom within 0.05 Å of its measured place."], "notes_on_the_results": {"notes": ["Relaxed MnMoO₄: space group C2/m, 24 atoms in the primitive cell, 14.15 Å³ per atom, 4.20 g/cm³", "Neighbours: Mn1 and Mn2 have 6 O at 2.07 to 2.25 Å [MnO₆ octahedron, angles 79 to 99°]. Mo1 and Mo2 have 4 O at 1.75 to 1.84 Å [MoO₄ tetrahedron, angles 105 to 119°]. O1 has 1 Mo at 1.84 Å and 3 Mn (1 at 2.23 and 2 at 2.25 Å). O2, O4 and O5 have 1 Mo at 1.75 to 1.76 Å and 1 Mn at 2.07 to 2.09 Å (Mo–O–Mn 154 to 166°). O3 has 1 Mo at 1.81 Å and 2 Mn at 2.13 and 2.19 Å. The shortest Mn–Mn distance is 3.34 Å and Mn–Mo 3.52 Å.", "Formation energy: −2.147 eV per atom, from antiferromagnetic δ-Mn (space group Im-3m, lower in r²SCAN than its usual form), bcc Mo (space group Im-3m) and O₂ molecules.", "Cohesive energy: 5.49 eV per atom, from free atoms. The elements' own are Mn 3.23, Mo 5.61, O 2.81.", "Magnetism: undecided, since the lowest states are too close to rank with confidence. One has a net moment of 2.5 μB per formula unit, and the results here are for another, which is antiferromagnetic, with no net moment. Spins are parallel out to 3.48 Å, and opposed in all of the Mn2–Mn2 pairs at 5.11 Å and in all at 5.23 Å. The spins form (001) layers 1.9 to 2.5 Å apart, three up and three down. The moments within atomic spheres, whose radii are about 0.4 of each atom's shortest bond and so grow with it, are Mn1 ±4.08, Mn2 ±4.07, Mo2 ±0.05, O1 ±0.04 μB.", "This is the lowest state found from 13 collinear starts. On the structure relaxed from parallel spins, rougher runs with fewer k-points give the states these energies in meV per Mn, by the share of pairs that are opposed: this order (none of Mn1–Mn2 at 3.34 Å, all of Mn2–Mn2 at 5.11 Å and all at 5.23 Å), −11.0; none of Mn1–Mn2 at 3.34 Å, all of Mn2–Mn2 at 5.11 Å and none at 5.23 Å, −9.7; half of Mn1–Mn2 at 3.34 Å, all of Mn2–Mn2 at 5.11 Å and none at 5.23 Å, −8.0; all of Mn1–Mn2 at 3.34 Å, none of Mn2–Mn2 at 5.11 Å and all at 5.23 Å, −7.3; parallel, 0. With the full k-points, and relaxed only where that promised a gain, this state lies 10.9 meV per Mn below parallel spins. Relaxing this order promised next to no gain, so its structure is the one to which the parallel start relaxed. The list leaves out further states, from −7.7 up.", "Band gap (r²SCAN): 2.02 eV, direct. That is in the zone of the magnetic cell, which is twice as large as the crystal's primitive cell and folds its bands."]}, "run_times": {"this_calculation": ["The learned potential PET-OMat, first guess at the structure, which DFT may not use (24 atoms): 8 s on 4 vCPUs (AMD EPYC).", "VASP, r²SCAN single point, 9 runs (24 atoms, spin-polarised, light settings): from 9.4 min (18 k-points) to 17 min (16 k-points) on 4 vCPUs (AMD EPYC), summing to 1.9 h.", "VASP, r²SCAN single point, 10 runs (spin-polarised): from 9.8 min (48 atoms, 6 k-points, light settings) to 41 min (48 atoms, 30 k-points) on 16 vCPUs, summing to 3.3 h.", "The learned potential PET-OMat, finite-difference Hessian to precondition DFT's relaxation (24 atoms): 17 s on 4 vCPUs (AMD EPYC).", "VASP, r²SCAN relaxation (24 atoms, 18 k-points, spin-polarised, 3 steps): 19 min on 16 vCPUs (AMD EPYC).", "VASP, r²SCAN single point with band energies (48 atoms, 30 k-points, bands at 74 k-points, spin-polarised): 1.9 h on 32 vCPUs (AMD EPYC).", "Together these used 126 vCPU-hours."]}}